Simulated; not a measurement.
{"material": "amorphous Ga₀.₈Si₀.₂O₁.₆ on GaN", "family": "amorphous insulators on GaN and silicon carbide", "design": {"channel": "GaN", "host": "Ga", "guest": "Si", "share": 0.2, "nitrogen": 0}, "what": "one periodic stack of amorphous Ga₀.₈Si₀.₂O₁.₆ and GaN(0001), with two interfaces", "formula": "Ga160H18N120O89Si10", "method": "Quenched from the melt with the learned potential PET-MAD, and partly relaxed in r²SCAN with the channel's inner planes held. The barriers use this stack's line-up, HSE06 edges for the channel, and dielectric-dependent PBE0 edges for the vibrating glass. The channel is two mirrored halves, whose backs are capped with hydrogen and face each other across a gap.", "check_against_measurements": {"summary": "Barriers for holes were compared with 18 photoemission values from three groups, mostly of simple oxides on GaN. A change of insulator within one group's values was 0.63 eV off, against 1.03 eV for predicting no change, but among the metal oxides alone it was hardly better than predicting no change. Barriers for electrons failed the same check (1.6 eV off, no better than no change), and oxynitrides, the interface's own dipole and the other properties are unchecked.", "properties": {"barrier for holes": {"bar": "missed, with an error in a change of 0.63 eV, where 0.5 was allowed and predicting no change gives 1.03", "least_change_taken_as_resolved": "0.65 eV"}}, "failed": {"barrier for electrons": "an error in a change of 1.63 eV, against a bar of 0.50 and 1.60 for predicting no change"}}, "known_limit": "Against 12 measured cases on GaN and SiC, ten of this method's conduction edges were within about 0.8 eV, as often high as low. MgO's was about 3 eV too low, and that of an oxide of Al and Ti 1.5 eV too high. So a change in the barrier for electrons between insulators was no better than predicting none.", "caveats": ["By our own rule, a cell is partly crystallised if its cations' strongest Bragg peak is over half a perfect crystal's. Glassy ones have 0.15 to 0.4 of it, and some lie between.", "The hybrid's gaps of these glasses can miss those of real films by about 2 eV either way. Silica's is 9.9 eV against a measured 8.9 (Afanas'ev and Stesmans, 2000), and MgO's barriers on GaN are 2.3 eV for holes and 0.1 for electrons, against a measured 1.2 and 2.8 (Supardan and colleagues, 2019)."], "against_photoemission": "This very pair wasn't compared. In the check's Ga₂O₃ on GaN, the insulator's conduction edge over the channel's valence edge is 0.38 eV below one group's measured value, and the barrier for holes is within 0.1 eV of one group's measured value. This design may miss by another amount.", "quench_ps": 13.8, "partly_crystallised": false, "strongest_bragg_peak_of_the_cations": 0.286, "barriers_ev": {"electrons": 0.722, "holes": 1.775}, "r2scan_gap_at_one_k_point_ev": 2.222, "largest_force_left_ev_angstrom": 0.08, "structure_from_learned_potential": {"lattice_angstrom": [[9.567, 5.524, 0.0], [-9.567, 5.524, 0.0], [0.0, 0.0, 47.834]], "sites_fractional": [["Ga", 0.9995, 0.4997, 0.5857], ["Ga", 0.1731, 0.8394, 0.5892], ["Ga", 0.0019, 0.0027, 0.5856], ["Ga", 0.168, 0.3343, 0.5843], ["Ga", 0.3351, 0.6674, 0.585], ["Ga", 0.3384, 0.1688, 0.5852], ["Ga", 0.5014, 0.4987, 0.5852], ["Ga", 0.6677, 0.8268, 0.584], ["Ga", 0.501, 0.9941, 0.5877], ["Ga", 0.6638, 0.3313, 0.5866], ["Ga", 0.8361, 0.6612, 0.5857], ["Ga", 0.8249, 0.1597, 0.5882], ["N", 0.1671, 0.6687, 0.5737], ["N", 0.338, 0.0015, 0.5732], ["N", 0.1709, 0.168, 0.5727], ["N", 0.3351, 0.501, 0.5722], ["N", 0.5024, 0.8305, 0.5724], ["N", 0.5011, 0.3333, 0.5715], ["N", 0.6707, 0.6624, 0.572], ["N", 0.8316, 0.9977, 0.5727], ["N", 0.6632, 0.1645, 0.5735], ["N", 0.8331, 0.495, 0.5727], ["N", 0.0019, 0.8333, 0.5743], ["N", 0.9951, 0.3285, 0.574], ["Ga", 0.1667, 0.6678, 0.5326], ["Ga", 0.334, 0.9999, 0.5327], ["Ga", 0.1677, 0.1667, 0.5319], ["Ga", 0.3341, 0.5005, 0.5318], ["Ga", 0.5003, 0.8336, 0.5319], ["Ga", 0.5003, 0.3331, 0.5317], ["Ga", 0.6673, 0.6659, 0.5317], ["Ga", 0.8332, 0.0003, 0.5322], ["Ga", 0.6659, 0.1662, 0.5328], ["Ga", 0.8328, 0.4989, 0.5321], ["Ga", 0.0009, 0.8334, 0.5329], ["Ga", 0.9982, 0.332, 0.5326], ["N", 0.0, 0.5, 0.5189], ["N", 0.1667, 0.8333, 0.5189], ["N", 0.0, 0.0, 0.5189], ["N", 0.1667, 0.3333, 0.5189], ["N", 0.3333, 0.6667, 0.5189], ["N", 0.3333, 0.1667, 0.5189], ["N", 0.5, 0.5, 0.5189], ["N", 0.6667, 0.8333, 0.5189], ["N", 0.5, 0.0, 0.5189], ["N", 0.6667, 0.3333, 0.5189], ["N", 0.8333, 0.6667, 0.5189], ["N", 0.8333, 0.1667, 0.5189], ["Ga", 0.0, 0.5, 0.478], ["Ga", 0.1667, 0.8333, 0.478], ["Ga", 0.0, 0.0, 0.478], ["Ga", 0.1667, 0.3333, 0.478], ["Ga", 0.3333, 0.6667, 0.478], ["Ga", 0.3333, 0.1667, 0.478], ["Ga", 0.5, 0.5, 0.478], ["Ga", 0.6667, 0.8333, 0.478], ["Ga", 0.5, 0.0, 0.478], ["Ga", 0.6667, 0.3333, 0.478], ["Ga", 0.8333, 0.6667, 0.478], ["Ga", 0.8333, 0.1667, 0.478], ["N", 0.1667, 0.6667, 0.4646], ["N", 0.3333, 1.0, 0.4646], ["N", 0.1667, 0.1667, 0.4646], ["N", 0.3333, 0.5, 0.4646], ["N", 0.5, 0.8333, 0.4646], ["N", 0.5, 0.3333, 0.4646], ["N", 0.6667, 0.6667, 0.4646], ["N", 0.8333, 1.0, 0.4646], ["N", 0.6667, 0.1667, 0.4646], ["N", 0.8333, 0.5, 0.4646], ["N", 0.0, 0.8333, 0.4646], ["N", 1.0, 0.3333, 0.4646], ["Ga", 0.1667, 0.6667, 0.4237], ["Ga", 0.3333, 1.0, 0.4237], ["Ga", 0.1667, 0.1667, 0.4237], ["Ga", 0.3333, 0.5, 0.4237], ["Ga", 0.5, 0.8333, 0.4237], ["Ga", 0.5, 0.3333, 0.4237], ["Ga", 0.6667, 0.6667, 0.4237], ["Ga", 0.8333, 1.0, 0.4237], ["Ga", 0.6667, 0.1667, 0.4237], ["Ga", 0.8333, 0.5, 0.4237], ["Ga", 0.0, 0.8333, 0.4237], ["Ga", 1.0, 0.3333, 0.4237], ["N", 0.0, 0.5, 0.4103], ["N", 0.1667, 0.8333, 0.4103], ["N", 0.0, 0.0, 0.4103], ["N", 0.1667, 0.3333, 0.4103], ["N", 0.3333, 0.6667, 0.4103], ["N", 0.3333, 0.1667, 0.4103], ["N", 0.5, 0.5, 0.4103], ["N", 0.6667, 0.8333, 0.4103], ["N", 0.5, 0.0, 0.4103], ["N", 0.6667, 0.3333, 0.4103], ["N", 0.8333, 0.6667, 0.4103], ["N", 0.8333, 0.1667, 0.4103], ["Ga", 0.0, 0.5, 0.3694], ["Ga", 0.1667, 0.8333, 0.3694], ["Ga", 0.0, 0.0, 0.3694], ["Ga", 0.1667, 0.3333, 0.3694], ["Ga", 0.3333, 0.6667, 0.3694], ["Ga", 0.3333, 0.1667, 0.3694], ["Ga", 0.5, 0.5, 0.3694], ["Ga", 0.6667, 0.8333, 0.3694], ["Ga", 0.5, 0.0, 0.3694], ["Ga", 0.6667, 0.3333, 0.3694], ["Ga", 0.8333, 0.6667, 0.3694], ["Ga", 0.8333, 0.1667, 0.3694], ["N", 0.1667, 0.6667, 0.356], ["N", 0.3333, 1.0, 0.356], ["N", 0.1667, 0.1667, 0.356], ["N", 0.3333, 0.5, 0.356], ["N", 0.5, 0.8333, 0.356], ["N", 0.5, 0.3333, 0.356], ["N", 0.6667, 0.6667, 0.356], ["N", 0.8333, 1.0, 0.356], ["N", 0.6667, 0.1667, 0.356], ["N", 0.8333, 0.5, 0.356], ["N", 0.0, 0.8333, 0.356], ["N", 1.0, 0.3333, 0.356], ["H", 0.3333, 1.0, 0.3347], ["H", 0.1667, 0.1667, 0.3347], ["H", 0.3333, 0.5, 0.3347], ["H", 0.5, 0.8333, 0.3347], ["H", 0.6667, 0.6667, 0.3347], ["H", 0.6667, 0.1667, 0.3347], ["H", 0.8333, 0.5, 0.3347], ["H", 0.0, 0.8333, 0.3347], ["H", 1.0, 0.3333, 0.3347], ["Ga", 0.9941, 0.4998, 0.9993], ["Ga", 0.1688, 0.8306, 0.0015], ["Ga", 0.0012, 0.9983, 0.9998], ["Ga", 0.1613, 0.3353, 0.9992], ["Ga", 0.3342, 0.6677, 0.0021], ["Ga", 0.333, 0.1668, 0.0015], ["Ga", 0.4914, 0.4958, 0.0008], ["Ga", 0.6648, 0.8309, 0.0007], ["Ga", 0.4994, 0.999, 0.9994], ["Ga", 0.6625, 0.3358, 0.9982], ["Ga", 0.8301, 0.6665, 0.9994], ["Ga", 0.8306, 0.1653, 0.9976], ["N", 0.1635, 0.6624, 0.0139], ["N", 0.3345, 0.0003, 0.0143], ["N", 0.164, 0.1686, 0.0126], ["N", 0.3268, 0.4975, 0.0144], ["N", 0.5012, 0.8345, 0.0145], ["N", 0.4979, 0.3328, 0.014], ["N", 0.6614, 0.6624, 0.0132], ["N", 0.8349, 0.0012, 0.0127], ["N", 0.6663, 0.1696, 0.0115], ["N", 0.8271, 0.5, 0.0132], ["N", 0.999, 0.8308, 0.0133], ["N", 0.9935, 0.3314, 0.0126], ["Ga", 0.1658, 0.6656, 0.0545], ["Ga", 0.3342, 0.0001, 0.0545], ["Ga", 0.1661, 0.1673, 0.0539], ["Ga", 0.3323, 0.4993, 0.0546], ["Ga", 0.5006, 0.8339, 0.0546], ["Ga", 0.5006, 0.3335, 0.0544], ["Ga", 0.6661, 0.666, 0.0541], ["Ga", 0.8339, 0.0008, 0.0537], ["Ga", 0.667, 0.1675, 0.0532], ["Ga", 0.8322, 0.4998, 0.0538], ["Ga", 0.9996, 0.8328, 0.0541], ["Ga", 0.9989, 0.3329, 0.0536], ["N", 0.0, 0.5, 0.0677], ["N", 0.1667, 0.8333, 0.0677], ["N", 0.0, 0.0, 0.0677], ["N", 0.1667, 0.3333, 0.0677], ["N", 0.3333, 0.6667, 0.0677], ["N", 0.3333, 0.1667, 0.0677], ["N", 0.5, 0.5, 0.0677], ["N", 0.6667, 0.8333, 0.0677], ["N", 0.5, 0.0, 0.0677], ["N", 0.6667, 0.3333, 0.0677], ["N", 0.8333, 0.6667, 0.0677], ["N", 0.8333, 0.1667, 0.0677], ["Ga", 0.0, 0.5, 0.1086], ["Ga", 0.1667, 0.8333, 0.1086], ["Ga", 0.0, 0.0, 0.1086], ["Ga", 0.1667, 0.3333, 0.1086], ["Ga", 0.3333, 0.6667, 0.1086], ["Ga", 0.3333, 0.1667, 0.1086], ["Ga", 0.5, 0.5, 0.1086], ["Ga", 0.6667, 0.8333, 0.1086], ["Ga", 0.5, 0.0, 0.1086], ["Ga", 0.6667, 0.3333, 0.1086], ["Ga", 0.8333, 0.6667, 0.1086], ["Ga", 0.8333, 0.1667, 0.1086], ["N", 0.1667, 0.6667, 0.122], ["N", 0.3333, 1.0, 0.122], ["N", 0.1667, 0.1667, 0.122], ["N", 0.3333, 0.5, 0.122], ["N", 0.5, 0.8333, 0.122], ["N", 0.5, 0.3333, 0.122], ["N", 0.6667, 0.6667, 0.122], ["N", 0.8333, 1.0, 0.122], ["N", 0.6667, 0.1667, 0.122], ["N", 0.8333, 0.5, 0.122], ["N", 0.0, 0.8333, 0.122], ["N", 1.0, 0.3333, 0.122], ["Ga", 0.1667, 0.6667, 0.1629], ["Ga", 0.3333, 1.0, 0.1629], ["Ga", 0.1667, 0.1667, 0.1629], ["Ga", 0.3333, 0.5, 0.1629], ["Ga", 0.5, 0.8333, 0.1629], ["Ga", 0.5, 0.3333, 0.1629], ["Ga", 0.6667, 0.6667, 0.1629], ["Ga", 0.8333, 1.0, 0.1629], ["Ga", 0.6667, 0.1667, 0.1629], ["Ga", 0.8333, 0.5, 0.1629], ["Ga", 0.0, 0.8333, 0.1629], ["Ga", 1.0, 0.3333, 0.1629], ["N", 0.0, 0.5, 0.1763], ["N", 0.1667, 0.8333, 0.1763], ["N", 0.0, 0.0, 0.1763], ["N", 0.1667, 0.3333, 0.1763], ["N", 0.3333, 0.6667, 0.1763], ["N", 0.3333, 0.1667, 0.1763], ["N", 0.5, 0.5, 0.1763], ["N", 0.6667, 0.8333, 0.1763], ["N", 0.5, 0.0, 0.1763], ["N", 0.6667, 0.3333, 0.1763], ["N", 0.8333, 0.6667, 0.1763], ["N", 0.8333, 0.1667, 0.1763], ["Ga", 0.0, 0.5, 0.2172], ["Ga", 0.1667, 0.8333, 0.2172], ["Ga", 0.0, 0.0, 0.2172], ["Ga", 0.1667, 0.3333, 0.2172], ["Ga", 0.3333, 0.6667, 0.2172], ["Ga", 0.3333, 0.1667, 0.2172], ["Ga", 0.5, 0.5, 0.2172], ["Ga", 0.6667, 0.8333, 0.2172], ["Ga", 0.5, 0.0, 0.2172], ["Ga", 0.6667, 0.3333, 0.2172], ["Ga", 0.8333, 0.6667, 0.2172], ["Ga", 0.8333, 0.1667, 0.2172], ["N", 0.1667, 0.6667, 0.2306], ["N", 0.3333, 1.0, 0.2306], ["N", 0.1667, 0.1667, 0.2306], ["N", 0.3333, 0.5, 0.2306], ["N", 0.5, 0.8333, 0.2306], ["N", 0.5, 0.3333, 0.2306], ["N", 0.6667, 0.6667, 0.2306], ["N", 0.8333, 1.0, 0.2306], ["N", 0.6667, 0.1667, 0.2306], ["N", 0.8333, 0.5, 0.2306], ["N", 0.0, 0.8333, 0.2306], ["N", 1.0, 0.3333, 0.2306], ["H", 0.3333, 1.0, 0.2519], ["H", 0.1667, 0.1667, 0.2519], ["H", 0.3333, 0.5, 0.2519], ["H", 0.5, 0.8333, 0.2519], ["H", 0.6667, 0.6667, 0.2519], ["H", 0.6667, 0.1667, 0.2519], ["H", 0.8333, 0.5, 0.2519], ["H", 0.0, 0.8333, 0.2519], ["H", 1.0, 0.3333, 0.2519], ["O", 0.3511, 0.6727, 0.9638], ["O", 0.2016, 0.162, 0.8182], ["Ga", 0.1499, 0.8125, 0.6893], ["Ga", 0.1146, 0.2018, 0.6446], ["O", 0.8923, 0.5358, 0.8067], ["Ga", 0.3848, 0.4531, 0.7527], ["Ga", 0.4961, 0.795, 0.6426], ["O", 0.6395, 0.9242, 0.6647], ["O", 0.9172, 0.3433, 0.8407], ["Ga", 0.7429, 0.7134, 0.6439], ["Ga", 0.6717, 0.6436, 0.7465], ["Ga", 0.0833, 0.0077, 0.8422], ["O", 0.4082, 0.6674, 0.8135], ["Ga", 0.3357, 0.0205, 0.6448], ["O", 0.351, 0.2393, 0.9106], ["Ga", 0.9961, 0.8882, 0.7502], ["Ga", 0.0457, 0.5625, 0.9306], ["O", 0.1524, 0.5015, 0.6757], ["O", 0.7132, 0.2928, 0.8832], ["O", 0.6829, 0.7428, 0.8152], ["O", 0.2633, 0.9714, 0.9154], ["O", 0.9959, 0.0544, 0.6216], ["O", 0.9931, 0.3878, 0.911], ["O", 0.334, 0.6571, 0.6244], ["O", 0.3517, 0.7825, 0.8573], ["O", 0.8183, 0.6786, 0.9601], ["Ga", 0.9149, 0.6966, 0.8835], ["Si", 0.1852, 0.1081, 0.6959], ["O", 0.6812, 0.2581, 0.7836], ["O", 0.7506, 0.5361, 0.761], ["Ga", 0.3448, 0.8215, 0.9413], ["Ga", 0.8451, 0.8463, 0.9423], ["O", 0.6943, 0.3211, 0.7241], ["O", 0.9969, 0.5288, 0.7571], ["O", 0.7025, 0.6384, 0.6794], ["O", 0.5112, 0.4802, 0.623], ["O", 0.384, 0.3925, 0.8661], ["Ga", 0.9477, 0.0116, 0.8944], ["Ga", 0.3035, 0.133, 0.7576], ["O", 0.1764, 0.39, 0.8168], ["O", 0.629, 0.0272, 0.8686], ["O", 0.3908, 0.0563, 0.7741], ["O", 0.9502, 0.1715, 0.8083], ["O", 0.4928, 0.1171, 0.6653], ["O", 0.9517, 0.3234, 0.7192], ["O", 0.9838, 0.5883, 0.8647], ["Ga", 0.8984, 0.4114, 0.8812], ["O", 0.7949, 0.9562, 0.9177], ["O", 0.899, 0.9609, 0.8569], ["O", 0.0109, 0.5125, 0.6251], ["O", 0.0184, 0.9772, 0.9606], ["O", 0.7507, 0.1503, 0.6932], ["Ga", 0.1881, 0.9917, 0.9479], ["O", 0.5293, 0.6278, 0.7699], ["O", 0.6895, 0.8399, 0.9627], ["O", 0.0808, 0.2577, 0.8628], ["O", 0.4331, 0.4565, 0.9638], ["Ga", 0.9359, 0.1658, 0.6997], ["Ga", 0.5284, 0.5447, 0.8878], ["O", 0.3375, 0.4838, 0.9092], ["O", 0.287, 0.7681, 0.6896], ["O", 0.9563, 0.1792, 0.6624], ["O", 0.5736, 0.725, 0.8736], ["O", 0.5009, 0.3695, 0.6699], ["O", 0.2138, 0.6822, 0.919], ["O", 0.8266, 0.1492, 0.9578], ["Ga", 0.9874, 0.2549, 0.9366], ["O", 0.1089, 0.0628, 0.7663], ["O", 0.484, 0.9266, 0.8115], ["O", 0.5189, 0.5228, 0.7238], ["O", 0.7623, 0.1102, 0.6247], ["Si", 0.2848, 0.6195, 0.6932], ["Ga", 0.8982, 0.5449, 0.6505], ["Ga", 0.0508, 0.6792, 0.8311], ["Si", 0.5272, 0.632, 0.8052], ["O", 0.4281, 0.6349, 0.6779], ["O", 0.2248, 0.2352, 0.6743], ["Ga", 0.6218, 0.3385, 0.7562], ["Si", 0.9149, 0.5934, 0.7736], ["Si", 0.3146, 0.0972, 0.8933], ["O", 0.1997, 0.9909, 0.6756], ["O", 0.4768, 0.946, 0.6252], ["O", 0.6344, 0.3583, 0.9598], ["O", 0.8889, 0.5603, 0.9122], ["Ga", 0.097, 0.4518, 0.7432], ["O", 0.0479, 0.8382, 0.7175], ["O", 0.3302, 0.1612, 0.9629], ["O", 0.192, 0.8782, 0.626], ["O", 0.1891, 0.3557, 0.76], ["O", 0.5088, 0.9771, 0.9616], ["O", 0.4732, 0.4689, 0.8114], ["O", 0.9507, 0.4968, 0.9627], ["Ga", 0.8816, 0.7842, 0.6944], ["O", 0.9482, 0.8458, 0.9079], ["O", 0.1439, 0.364, 0.9602], ["Ga", 0.5132, 0.5232, 0.6855], ["Si", 0.5087, 0.3427, 0.6373], ["O", 0.0242, 0.8202, 0.8443], ["Ga", 0.1066, 0.2055, 0.7885], ["O", 0.1844, 0.0839, 0.8746], ["Ga", 0.4616, 0.3296, 0.9423], ["O", 0.6436, 0.3346, 0.625], ["O", 0.3644, 0.1947, 0.6248], ["Ga", 0.5194, 0.0941, 0.8004], ["O", 0.7378, 0.6306, 0.8687], ["Ga", 0.3162, 0.3566, 0.831], ["Ga", 0.7847, 0.3434, 0.816], ["O", 0.5935, 0.4852, 0.9179], ["Ga", 0.8256, 0.0056, 0.6458], ["O", 0.6513, 0.7867, 0.6228], ["Ga", 0.5026, 0.8458, 0.8797], ["O", 0.8286, 0.6334, 0.6247], ["O", 0.5014, 0.8684, 0.9173], ["O", 0.4419, 0.1122, 0.8745], ["O", 0.4458, 0.3236, 0.7622], ["O", 0.0681, 0.1763, 0.9138], ["Ga", 0.6323, 0.087, 0.6568], ["O", 0.2947, 0.1466, 0.7204], ["O", 0.9762, 0.6956, 0.6744], ["Si", 0.8001, 0.3112, 0.7032], ["O", 0.2042, 0.7239, 0.8115], ["Si", 0.0287, 0.2877, 0.8336], ["Si", 0.3612, 0.7795, 0.8238], ["Ga", 0.7369, 0.7804, 0.8517], ["Ga", 0.6581, 0.9666, 0.9414], ["Ga", 0.1682, 0.5087, 0.6387], ["O", 0.2662, 0.5641, 0.7255], ["O", 0.9835, 0.7592, 0.7756], ["O", 0.8718, 0.8796, 0.6626], ["Ga", 0.2266, 0.3058, 0.8915], ["O", 0.8132, 0.8032, 0.7322], ["O", 0.2016, 0.845, 0.9636], ["O", 0.0263, 0.0684, 0.7089], ["O", 0.6149, 0.2117, 0.8331], ["Si", 0.6021, 0.1557, 0.8665], ["Ga", 0.317, 0.5131, 0.9456], ["O", 0.1755, 0.3593, 0.6229], ["O", 0.8325, 0.4033, 0.6756], ["Ga", 0.7527, 0.5166, 0.9387]]}, "structure_after_r2scan": {"lattice_angstrom": [[9.567, 5.524, 0.0], [-9.567, 5.524, 0.0], [0.0, 0.0, 47.834]], "sites_fractional": [["Ga", 0.0005, 0.5005, 0.5864], ["Ga", 0.1738, 0.8404, 0.5894], ["Ga", 0.0022, 0.004, 0.5859], ["Ga", 0.1683, 0.335, 0.5846], ["Ga", 0.336, 0.6679, 0.5855], ["Ga", 0.3389, 0.1695, 0.5853], ["Ga", 0.5016, 0.4991, 0.5853], ["Ga", 0.6691, 0.8275, 0.5842], ["Ga", 0.5016, 0.9938, 0.5877], ["Ga", 0.6639, 0.3313, 0.5867], ["Ga", 0.8367, 0.6615, 0.5861], ["Ga", 0.8254, 0.1609, 0.5885], ["N", 0.1681, 0.6695, 0.574], ["N", 0.3389, 0.0023, 0.5734], ["N", 0.1713, 0.1688, 0.5729], ["N", 0.3354, 0.5014, 0.5723], ["N", 0.5032, 0.8302, 0.5724], ["N", 0.5015, 0.3338, 0.5716], ["N", 0.6713, 0.6627, 0.5723], ["N", 0.8322, 0.999, 0.5729], ["N", 0.6635, 0.1647, 0.5737], ["N", 0.834, 0.4955, 0.5731], ["N", 0.0024, 0.8343, 0.5746], ["N", 0.9959, 0.3297, 0.5742], ["Ga", 0.1668, 0.6678, 0.5328], ["Ga", 0.3343, 0.0001, 0.5327], ["Ga", 0.1677, 0.1669, 0.532], ["Ga", 0.3341, 0.5006, 0.5318], ["Ga", 0.5003, 0.8334, 0.5319], ["Ga", 0.5003, 0.3332, 0.5317], ["Ga", 0.6674, 0.6659, 0.5318], ["Ga", 0.8332, 0.0006, 0.5323], ["Ga", 0.6659, 0.1662, 0.5329], ["Ga", 0.833, 0.499, 0.5323], ["Ga", 0.0008, 0.8335, 0.5331], ["Ga", 0.9983, 0.3323, 0.5328], ["N", 0.0, 0.5, 0.5189], ["N", 0.1667, 0.8333, 0.5189], ["N", 0.0, 0.0, 0.5189], ["N", 0.1667, 0.3333, 0.5189], ["N", 0.3333, 0.6667, 0.5189], ["N", 0.3333, 0.1667, 0.5189], ["N", 0.5, 0.5, 0.5189], ["N", 0.6667, 0.8333, 0.5189], ["N", 0.5, 0.0, 0.5189], ["N", 0.6667, 0.3333, 0.5189], ["N", 0.8333, 0.6667, 0.5189], ["N", 0.8333, 0.1667, 0.5189], ["Ga", 0.0, 0.5, 0.478], ["Ga", 0.1667, 0.8333, 0.478], ["Ga", 0.0, 0.0, 0.478], ["Ga", 0.1667, 0.3333, 0.478], ["Ga", 0.3333, 0.6667, 0.478], ["Ga", 0.3333, 0.1667, 0.478], ["Ga", 0.5, 0.5, 0.478], ["Ga", 0.6667, 0.8333, 0.478], ["Ga", 0.5, 0.0, 0.478], ["Ga", 0.6667, 0.3333, 0.478], ["Ga", 0.8333, 0.6667, 0.478], ["Ga", 0.8333, 0.1667, 0.478], ["N", 0.1667, 0.6667, 0.4646], ["N", 0.3333, 1.0, 0.4646], ["N", 0.1667, 0.1667, 0.4646], ["N", 0.3333, 0.5, 0.4646], ["N", 0.5, 0.8333, 0.4646], ["N", 0.5, 0.3333, 0.4646], ["N", 0.6667, 0.6667, 0.4646], ["N", 0.8333, 1.0, 0.4646], ["N", 0.6667, 0.1667, 0.4646], ["N", 0.8333, 0.5, 0.4646], ["N", 0.0, 0.8333, 0.4646], ["N", 1.0, 0.3333, 0.4646], ["Ga", 0.1667, 0.6667, 0.4237], ["Ga", 0.3333, 1.0, 0.4237], ["Ga", 0.1667, 0.1667, 0.4237], ["Ga", 0.3333, 0.5, 0.4237], ["Ga", 0.5, 0.8333, 0.4237], ["Ga", 0.5, 0.3333, 0.4237], ["Ga", 0.6667, 0.6667, 0.4237], ["Ga", 0.8333, 1.0, 0.4237], ["Ga", 0.6667, 0.1667, 0.4237], ["Ga", 0.8333, 0.5, 0.4237], ["Ga", 0.0, 0.8333, 0.4237], ["Ga", 1.0, 0.3333, 0.4237], ["N", 0.0, 0.5, 0.4103], ["N", 0.1667, 0.8333, 0.4103], ["N", 0.0, 0.0, 0.4103], ["N", 0.1667, 0.3333, 0.4103], ["N", 0.3333, 0.6667, 0.4103], ["N", 0.3333, 0.1667, 0.4103], ["N", 0.5, 0.5, 0.4103], ["N", 0.6667, 0.8333, 0.4103], ["N", 0.5, 0.0, 0.4103], ["N", 0.6667, 0.3333, 0.4103], ["N", 0.8333, 0.6667, 0.4103], ["N", 0.8333, 0.1667, 0.4103], ["Ga", 0.0, 0.5, 0.3694], ["Ga", 0.1667, 0.8333, 0.3694], ["Ga", 0.0, 0.0, 0.3694], ["Ga", 0.1667, 0.3333, 0.3694], ["Ga", 0.3333, 0.6667, 0.3694], ["Ga", 0.3333, 0.1667, 0.3694], ["Ga", 0.5, 0.5, 0.3694], ["Ga", 0.6667, 0.8333, 0.3694], ["Ga", 0.5, 0.0, 0.3694], ["Ga", 0.6667, 0.3333, 0.3694], ["Ga", 0.8333, 0.6667, 0.3694], ["Ga", 0.8333, 0.1667, 0.3694], ["N", 0.1667, 0.6667, 0.356], ["N", 0.3333, 1.0, 0.356], ["N", 0.1667, 0.1667, 0.356], ["N", 0.3333, 0.5, 0.356], ["N", 0.5, 0.8333, 0.356], ["N", 0.5, 0.3333, 0.356], ["N", 0.6667, 0.6667, 0.356], ["N", 0.8333, 1.0, 0.356], ["N", 0.6667, 0.1667, 0.356], ["N", 0.8333, 0.5, 0.356], ["N", 0.0, 0.8333, 0.356], ["N", 1.0, 0.3333, 0.356], ["H", 0.3333, 1.0, 0.3347], ["H", 0.1667, 0.1667, 0.3347], ["H", 0.3333, 0.5, 0.3347], ["H", 0.5, 0.8333, 0.3347], ["H", 0.6667, 0.6667, 0.3347], ["H", 0.6667, 0.1667, 0.3347], ["H", 0.8333, 0.5, 0.3347], ["H", 0.0, 0.8333, 0.3347], ["H", 1.0, 0.3333, 0.3347], ["Ga", 0.9956, 0.5018, 0.9996], ["Ga", 0.1699, 0.8324, 0.0014], ["Ga", 0.0028, 0.0003, 1.0], ["Ga", 0.163, 0.3374, 0.9996], ["Ga", 0.3355, 0.6699, 0.002], ["Ga", 0.3344, 0.1686, 0.0017], ["Ga", 0.4933, 0.4977, 0.0012], ["Ga", 0.6663, 0.8329, 0.0008], ["Ga", 0.5006, 0.0005, 0.9995], ["Ga", 0.6641, 0.3374, 0.9986], ["Ga", 0.8318, 0.6684, 0.9996], ["Ga", 0.8325, 0.1672, 0.9978], ["N", 0.1651, 0.6645, 0.0139], ["N", 0.3359, 0.002, 0.0143], ["N", 0.1656, 0.1705, 0.0128], ["N", 0.3286, 0.4998, 0.0144], ["N", 0.5026, 0.836, 0.0144], ["N", 0.4995, 0.3345, 0.0141], ["N", 0.6632, 0.6645, 0.0133], ["N", 0.8364, 0.0029, 0.0128], ["N", 0.6679, 0.171, 0.0116], ["N", 0.8286, 0.5017, 0.0134], ["N", 0.0006, 0.8325, 0.0134], ["N", 0.995, 0.3333, 0.0127], ["Ga", 0.1661, 0.6659, 0.0544], ["Ga", 0.3343, 0.0003, 0.0545], ["Ga", 0.1663, 0.1675, 0.054], ["Ga", 0.3324, 0.4997, 0.0547], ["Ga", 0.5006, 0.834, 0.0546], ["Ga", 0.5006, 0.3336, 0.0545], ["Ga", 0.6663, 0.6663, 0.0541], ["Ga", 0.8341, 0.0011, 0.0538], ["Ga", 0.6672, 0.1676, 0.0532], ["Ga", 0.8323, 0.5001, 0.0539], ["Ga", 0.9998, 0.8329, 0.0542], ["Ga", 0.9989, 0.333, 0.0537], ["N", 0.0, 0.5, 0.0677], ["N", 0.1667, 0.8333, 0.0677], ["N", 0.0, 0.0, 0.0677], ["N", 0.1667, 0.3333, 0.0677], ["N", 0.3333, 0.6667, 0.0677], ["N", 0.3333, 0.1667, 0.0677], ["N", 0.5, 0.5, 0.0677], ["N", 0.6667, 0.8333, 0.0677], ["N", 0.5, 0.0, 0.0677], ["N", 0.6667, 0.3333, 0.0677], ["N", 0.8333, 0.6667, 0.0677], ["N", 0.8333, 0.1667, 0.0677], ["Ga", 0.0, 0.5, 0.1086], ["Ga", 0.1667, 0.8333, 0.1086], ["Ga", 0.0, 0.0, 0.1086], ["Ga", 0.1667, 0.3333, 0.1086], ["Ga", 0.3333, 0.6667, 0.1086], ["Ga", 0.3333, 0.1667, 0.1086], ["Ga", 0.5, 0.5, 0.1086], ["Ga", 0.6667, 0.8333, 0.1086], ["Ga", 0.5, 0.0, 0.1086], ["Ga", 0.6667, 0.3333, 0.1086], ["Ga", 0.8333, 0.6667, 0.1086], ["Ga", 0.8333, 0.1667, 0.1086], ["N", 0.1667, 0.6667, 0.122], ["N", 0.3333, 1.0, 0.122], ["N", 0.1667, 0.1667, 0.122], ["N", 0.3333, 0.5, 0.122], ["N", 0.5, 0.8333, 0.122], ["N", 0.5, 0.3333, 0.122], ["N", 0.6667, 0.6667, 0.122], ["N", 0.8333, 1.0, 0.122], ["N", 0.6667, 0.1667, 0.122], ["N", 0.8333, 0.5, 0.122], ["N", 0.0, 0.8333, 0.122], ["N", 1.0, 0.3333, 0.122], ["Ga", 0.1667, 0.6667, 0.1629], ["Ga", 0.3333, 1.0, 0.1629], ["Ga", 0.1667, 0.1667, 0.1629], ["Ga", 0.3333, 0.5, 0.1629], ["Ga", 0.5, 0.8333, 0.1629], ["Ga", 0.5, 0.3333, 0.1629], ["Ga", 0.6667, 0.6667, 0.1629], ["Ga", 0.8333, 1.0, 0.1629], ["Ga", 0.6667, 0.1667, 0.1629], ["Ga", 0.8333, 0.5, 0.1629], ["Ga", 0.0, 0.8333, 0.1629], ["Ga", 1.0, 0.3333, 0.1629], ["N", 0.0, 0.5, 0.1763], ["N", 0.1667, 0.8333, 0.1763], ["N", 0.0, 0.0, 0.1763], ["N", 0.1667, 0.3333, 0.1763], ["N", 0.3333, 0.6667, 0.1763], ["N", 0.3333, 0.1667, 0.1763], ["N", 0.5, 0.5, 0.1763], ["N", 0.6667, 0.8333, 0.1763], ["N", 0.5, 0.0, 0.1763], ["N", 0.6667, 0.3333, 0.1763], ["N", 0.8333, 0.6667, 0.1763], ["N", 0.8333, 0.1667, 0.1763], ["Ga", 0.0, 0.5, 0.2172], ["Ga", 0.1667, 0.8333, 0.2172], ["Ga", 0.0, 0.0, 0.2172], ["Ga", 0.1667, 0.3333, 0.2172], ["Ga", 0.3333, 0.6667, 0.2172], ["Ga", 0.3333, 0.1667, 0.2172], ["Ga", 0.5, 0.5, 0.2172], ["Ga", 0.6667, 0.8333, 0.2172], ["Ga", 0.5, 0.0, 0.2172], ["Ga", 0.6667, 0.3333, 0.2172], ["Ga", 0.8333, 0.6667, 0.2172], ["Ga", 0.8333, 0.1667, 0.2172], ["N", 0.1667, 0.6667, 0.2306], ["N", 0.3333, 1.0, 0.2306], ["N", 0.1667, 0.1667, 0.2306], ["N", 0.3333, 0.5, 0.2306], ["N", 0.5, 0.8333, 0.2306], ["N", 0.5, 0.3333, 0.2306], ["N", 0.6667, 0.6667, 0.2306], ["N", 0.8333, 1.0, 0.2306], ["N", 0.6667, 0.1667, 0.2306], ["N", 0.8333, 0.5, 0.2306], ["N", 0.0, 0.8333, 0.2306], ["N", 1.0, 0.3333, 0.2306], ["H", 0.3333, 1.0, 0.2519], ["H", 0.1667, 0.1667, 0.2519], ["H", 0.3333, 0.5, 0.2519], ["H", 0.5, 0.8333, 0.2519], ["H", 0.6667, 0.6667, 0.2519], ["H", 0.6667, 0.1667, 0.2519], ["H", 0.8333, 0.5, 0.2519], ["H", 0.0, 0.8333, 0.2519], ["H", 1.0, 0.3333, 0.2519], ["O", 0.3506, 0.6755, 0.9636], ["O", 0.2156, 0.1721, 0.8186], ["Ga", 0.1536, 0.8162, 0.6906], ["Ga", 0.1172, 0.2032, 0.6449], ["O", 0.8994, 0.543, 0.8076], ["Ga", 0.379, 0.4725, 0.751], ["Ga", 0.5027, 0.7968, 0.6427], ["O", 0.6439, 0.9282, 0.6652], ["O", 0.9334, 0.354, 0.8422], ["Ga", 0.7551, 0.7228, 0.6445], ["Ga", 0.6716, 0.6389, 0.7474], ["Ga", 0.0928, 0.0171, 0.8427], ["O", 0.4197, 0.681, 0.8138], ["Ga", 0.3321, 0.0257, 0.6456], ["O", 0.358, 0.2446, 0.911], ["Ga", 0.9991, 0.8913, 0.751], ["Ga", 0.0529, 0.5691, 0.9312], ["O", 0.1581, 0.5047, 0.6766], ["O", 0.7238, 0.2992, 0.8837], ["O", 0.6942, 0.7599, 0.8151], ["O", 0.2764, 0.9797, 0.916], ["O", 0.997, 0.0547, 0.6222], ["O", 0.0014, 0.3942, 0.9118], ["O", 0.3385, 0.6586, 0.6248], ["O", 0.3619, 0.8005, 0.8564], ["O", 0.8214, 0.6824, 0.9604], ["Ga", 0.9215, 0.7025, 0.8844], ["Si", 0.1856, 0.1103, 0.6963], ["O", 0.7146, 0.2686, 0.7841], ["O", 0.7447, 0.5292, 0.7629], ["Ga", 0.3495, 0.8277, 0.9407], ["Ga", 0.8496, 0.8505, 0.9426], ["O", 0.6934, 0.3241, 0.7252], ["O", 0.9992, 0.5357, 0.7574], ["O", 0.7082, 0.6412, 0.6793], ["O", 0.5098, 0.4817, 0.6231], ["O", 0.3951, 0.3982, 0.867], ["Ga", 0.9564, 0.0178, 0.8952], ["Ga", 0.311, 0.1526, 0.7574], ["O", 0.1916, 0.4007, 0.8186], ["O", 0.6382, 0.0338, 0.868], ["O", 0.4599, 0.1338, 0.7692], ["O", 0.9637, 0.1799, 0.8101], ["O", 0.4914, 0.115, 0.6655], ["O", 0.9502, 0.3275, 0.7198], ["O", 0.9897, 0.5967, 0.865], ["Ga", 0.9087, 0.421, 0.8821], ["O", 0.8012, 0.9611, 0.9179], ["O", 0.9085, 0.9694, 0.8577], ["O", 0.0156, 0.5166, 0.6259], ["O", 0.0224, 0.9802, 0.961], ["O", 0.7516, 0.1548, 0.6932], ["Ga", 0.193, 0.9964, 0.9479], ["O", 0.5328, 0.6371, 0.7702], ["O", 0.6933, 0.844, 0.9628], ["O", 0.0916, 0.2631, 0.8642], ["O", 0.4374, 0.4604, 0.9641], ["Ga", 0.9367, 0.1716, 0.7002], ["Ga", 0.5413, 0.5521, 0.8874], ["O", 0.3422, 0.4902, 0.9097], ["O", 0.2874, 0.768, 0.693], ["O", 0.961, 0.1824, 0.6632], ["O", 0.5796, 0.7316, 0.8733], ["O", 0.5029, 0.3721, 0.67], ["O", 0.2167, 0.692, 0.9182], ["O", 0.831, 0.1537, 0.9579], ["Ga", 0.9933, 0.259, 0.9368], ["O", 0.1188, 0.0655, 0.7678], ["O", 0.4724, 0.9338, 0.8076], ["O", 0.5212, 0.5348, 0.7234], ["O", 0.7699, 0.1195, 0.6256], ["Si", 0.2903, 0.6221, 0.6942], ["Ga", 0.903, 0.5491, 0.6514], ["Ga", 0.0554, 0.687, 0.8312], ["Si", 0.5385, 0.6451, 0.8054], ["O", 0.4331, 0.6409, 0.6784], ["O", 0.2277, 0.2374, 0.6747], ["Ga", 0.6109, 0.3222, 0.758], ["Si", 0.9113, 0.5931, 0.7742], ["Si", 0.3249, 0.1037, 0.8936], ["O", 0.1988, 0.9922, 0.6759], ["O", 0.4868, 0.9471, 0.6252], ["O", 0.6388, 0.3621, 0.9601], ["O", 0.8946, 0.5648, 0.9126], ["Ga", 0.0927, 0.4518, 0.744], ["O", 0.0542, 0.8463, 0.7184], ["O", 0.3345, 0.1652, 0.9632], ["O", 0.1978, 0.8788, 0.6263], ["O", 0.1823, 0.3601, 0.7613], ["O", 0.5125, 0.9792, 0.9618], ["O", 0.4945, 0.4875, 0.8141], ["O", 0.9553, 0.5041, 0.963], ["Ga", 0.884, 0.7852, 0.6957], ["O", 0.9568, 0.8518, 0.9086], ["O", 0.1475, 0.3678, 0.9608], ["Ga", 0.5196, 0.5281, 0.6854], ["Si", 0.5086, 0.3455, 0.6374], ["O", 0.0325, 0.8299, 0.8435], ["Ga", 0.1175, 0.214, 0.7895], ["O", 0.1936, 0.087, 0.875], ["Ga", 0.4675, 0.3348, 0.9426], ["O", 0.6414, 0.3345, 0.6249], ["O", 0.3624, 0.1973, 0.6251], ["Ga", 0.5502, 0.1111, 0.7996], ["O", 0.7453, 0.6404, 0.8694], ["Ga", 0.3335, 0.3684, 0.8314], ["Ga", 0.8036, 0.3527, 0.8171], ["O", 0.6007, 0.4918, 0.9183], ["Ga", 0.8291, 0.01, 0.6466], ["O", 0.6607, 0.7927, 0.6232], ["Ga", 0.51, 0.8531, 0.8793], ["O", 0.8338, 0.6366, 0.6253], ["O", 0.5073, 0.8746, 0.917], ["O", 0.4534, 0.1212, 0.8749], ["O", 0.4332, 0.3429, 0.7624], ["O", 0.0768, 0.1811, 0.9148], ["Ga", 0.6323, 0.0881, 0.656], ["O", 0.2967, 0.1422, 0.7203], ["O", 0.9807, 0.6984, 0.6756], ["Si", 0.7972, 0.3137, 0.7039], ["O", 0.206, 0.7235, 0.8114], ["Si", 0.0439, 0.2975, 0.8351], ["Si", 0.3648, 0.7876, 0.823], ["Ga", 0.7455, 0.7903, 0.8518], ["Ga", 0.6627, 0.9706, 0.9414], ["Ga", 0.1725, 0.5115, 0.6394], ["O", 0.2707, 0.5586, 0.7265], ["O", 0.9794, 0.7593, 0.7761], ["O", 0.8781, 0.8859, 0.6642], ["Ga", 0.2365, 0.314, 0.8924], ["O", 0.8156, 0.7998, 0.7331], ["O", 0.205, 0.849, 0.9636], ["O", 0.0308, 0.0779, 0.7104], ["O", 0.6292, 0.2207, 0.8333], ["Si", 0.6126, 0.1635, 0.8667], ["Ga", 0.3213, 0.5161, 0.946], ["O", 0.1757, 0.3604, 0.6233], ["O", 0.8316, 0.4093, 0.6767], ["Ga", 0.7584, 0.5203, 0.9392]]}, "definitions": "The barrier for holes is the channel's valence edge less the insulator's, and that for electrons is the insulator's conduction edge less the channel's. By our own rule, the glass's valence edge passes over one filled level for every 20 anions, which in oxides usually puts it 0.2 to 0.7 eV under the highest, and with nitrogen can put it further. Its conduction edge passes over up to as many empty levels that are spread over fewer than ten atoms.", "run_times": ["r²SCAN and HSE06 on the channel's crystal (4 atoms): 11 s on 16 vCPUs (Intel Xeon).", "melt, quench and vibrations of the glass with PET-MAD, 6 runs (117 atoms): 2,373 to 4,207 s each on 4 vCPUs (AMD EPYC).", "r²SCAN relaxation of the glass in the DFT code, 6 runs (117 atoms): 227 to 546 s each on 16 vCPUs (AMD EPYC, Intel Xeon).", "levels of the glass in the DFT code, once with HSE06 and twice with dielectric-dependent PBE0, 6 runs (117 atoms): 322 to 567 s each on 16 vCPUs (AMD EPYC).", "melt and quench of the insulator on the channel with PET-MAD, 10 runs (307 atoms): 1,453 to 2,042 s each on 16 vCPUs (AMD EPYC).", "r²SCAN relaxation of the stack in the DFT code, 10 runs (397 atoms): 385 to 1,086 s each on 16 vCPUs (AMD EPYC, Intel Xeon)."]}